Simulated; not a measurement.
{"material": "A free film of rutile (P4₂/mnm) SnO2 with (110) faces, 4 layers of cations thick, in a 2×1 cell, at its crystal's own lattice, with 1 × (O replaced by 2 Cl) on each face of the cell", "series": ["A free film of rutile (P4₂/mnm) SnO2 with (110) faces, 4 layers of cations thick, in a 2×1 cell, at its crystal's own lattice, with both faces ended alike. What changes is the ending.", "A free film of a compound in the phase rutile (P4₂/mnm) with (110) faces, 4 layers of cations thick, in a 2×1 cell, at its crystal's own lattice, with 1 × (O replaced by 2 Cl) on each face of the cell. What changes is the compound."], "method": "Plane-wave PAW DFT in VASP 6.6.1, with static nuclei and a 600 eV cutoff, on a neutral periodic film of Sn16O30Cl4 with 14 Å of vacuum and a dipole correction. It was cut from the crystal's r²SCAN+rVV10 structure (indexed on a cell of 4.748, 4.748 and 3.201 Å at 90.0°, 90.0° and 90.0°), with a face of 6.401 × 6.715 Å at 90.0°. Energies are on a 2×2 k-mesh that is shifted off Γ. Levels are on a 3×4 one with Γ, which can miss a band's edge, and so are HSE06's energies, as differences from r²SCAN+rVV10's. One-shot HSE06 is HSE06's energy and levels on r²SCAN+rVV10's orbitals, without self-consistency. There is no vibrational energy, substrate or electrode. The learned potential PET-MAD, with an electrostatic term of ours, relaxed 429 arrangements of a face on 1 cut of the crystal, with the inside held, and then 39 whole films. With its steps, r²SCAN+rVV10 relaxed 3 structures, and this is the lowest that keeps the phase. The others ended +0.03 and +0.11 eV from it. No larger cell was searched, and no other phase unless the film fell into it. Its cations were cut only as they can be in the face's smallest cell. Every atom was free, with no symmetry. The other functionals' values are single points on that structure and on its crystal's. By our own marks, a film keeps its phase if at most a twentieth of its middle layers' bonds break, as few are new, and as vectors they lie within 0.35 Å of the crystal's on average. A bond that moves by over 1.2 Å counts as broken.", "known_errors": ["We have no measured energy for this sort of ending.", "The crystals' ionisation energies in HSE06, one-shot or self-consistent, against 9 from photoemission on oxides and GaN: 7% off on average (our mark is 10%), and 3 are too large in size; the changes between them are 71% off (mark 50%), and 24 of 27 go the right way. This missed our marks.", "A search with twice the effort, from another seed, found a lower form, by over 0.02 J/m², in 3 of 34 films with an ending or moved ions that keep their phase. The largest gain was 0.09 J/m², or 8% of their mean surface energy.", "The records give the forms so found, but a film with no such start may have missed as much.", "In PBEsol, Quantum ESPRESSO's energies for each area differ from VASP's by 1.1% on average, in 82 of our bare films.", "On average over the 16 of our bare SnO2 films that had both, one-shot HSE06 differs from self-consistent HSE06 by 1.1% in the energy for each area, +0.05 eV (+0.6%) in the ionisation energy and +0.01 eV (+0.5%) in the gap."], "thickness_at_the_crystal's_density_nm": 1.34, "r²SCAN+rVV10_phase": "Of the 60 bonds that its middle has as cut, it has broken 0, and it has made 0 new. As vectors they lie 0.05 Å from the crystal's. The coordination there is 6.0. So it keeps its phase.", "energies": {"about": "The film's energy over that of its crystal and the gases, for the area of its two faces, so it's their mean. The cell takes up 4 HCl and gives off 2 H2O, as free molecules at 0 K.", "surface_energy_J_per_m2": {"r²SCAN+rVV10": 0.633, "r²SCAN": 0.511, "PBEsol": 0.4, "LDA": 0.493, "one-shot HSE06": 0.444, "spread_as_percent_of_the_main_value": 37}, "the_compound's_usual_phase": "rutile (P4₂/mnm)", "the_film's_energy_over_that_phase's_crystal_and_the_gases_meV_per_cation": {"r²SCAN+rVV10": 212.2, "r²SCAN": 171.4, "PBEsol": 134.1, "LDA": 165.2, "one-shot HSE06": 149.0}, "coverage": "2.33 × (O replaced by 2 Cl) per nm²", "energy_of_the_change_from_the_bare_film_eV": {"for": "each (O replaced by 2 Cl)", "r²SCAN+rVV10": -2.369, "r²SCAN": -2.127, "PBEsol": -1.976, "LDA": -2.289, "one-shot HSE06": -2.068, "methods_agree_on_the_sign": "yes"}}, "r²SCAN+rVV10_stress": {"about": "The film's stress beyond its crystal's, as the mean of its two faces. It's positive where a face would shrink, and x is along the cell's first axis.", "surface_stress_N_per_m": {"xx": -0.05, "yy": -0.67, "xy": 0.0}}, "levels_eV": {"the_top's_vacuum_over_the_bottom's": {"r²SCAN+rVV10": 0.0, "r²SCAN": 0.0, "PBEsol": 0.0, "LDA": 0.0}, "about_the_edges": "Against the vacuum beside each face. The film's own edges are its last filled and first empty levels, wherever in the film they lie. The crystal's edges are those of the bulk, placed by the mean potential at the middle layers' cations, so they leave out surface states and confinement.", "the_film's_own_edges": {"r²SCAN+rVV10": {"top": {"ionisation_energy": 8.03, "electron_affinity": 6.5}, "bottom": {"ionisation_energy": 8.03, "electron_affinity": 6.51}, "gap": 1.53}, "one-shot HSE06": {"top": {"ionisation_energy": 8.81, "electron_affinity": 6.32}, "bottom": {"ionisation_energy": 8.81, "electron_affinity": 6.32}, "gap": 2.49}}, "the_crystal's_edges": {"r²SCAN+rVV10": {"top": {"ionisation_energy": 8.66, "electron_affinity": 6.89}, "bottom": {"ionisation_energy": 8.67, "electron_affinity": 6.89}, "gap": 1.78}, "one-shot HSE06": {"top": {"ionisation_energy": 9.53, "electron_affinity": 6.67}, "bottom": {"ionisation_energy": 9.54, "electron_affinity": 6.67}, "gap": 2.87}}, "change_in_the_crystal's_ionisation_energy_from_the_bare_film_as_the_faces'_mean": {"r²SCAN+rVV10": 0.35, "one-shot HSE06": 0.34, "methods_agree_on_the_sign": "yes"}}, "r²SCAN+rVV10_structure": {"about": "Coordinations are Hoppe's effective ones, with their weighted bond lengths. An anion's charge is Bader's, with its hydrogens'. A face's anions are those down to 1.2 Å under its outer layer of cations.", "space_group_within_0.05_A": "Pmmn", "its_cut_leaves_two_like_faces": true, "the_crystal": {"coordination": 6.0, "bond_A": 2.061, "bader_charge_e": 2.61, "anions": ["8 O on 3 cations at 2.06 Å, -1.30 e"]}, "layers_of_cations_from_the_top": {"coordination": [5.6, 6.0, 6.0, 5.6], "bond_A": [2.106, 2.061, 2.061, 2.106], "bader_charge_e": [2.51, 2.6, 2.6, 2.51]}, "spacings_between_them_A": [3.373, 3.362, 3.373], "their_changes_from_the_crystal's_percent": [0.5, 0.1, 0.5], "each_face's_anions_and_any_foreign_ones_inside": {"top": ["1 Cl on 1 cation at 2.34 Å, -0.57 e", "1 Cl on 2 cations at 2.51 Å, -0.56 e", "1 O on 2 cations at 1.96 Å, -1.18 e", "4 O on 3 cations at 2.06 Å, -1.28 e"], "bottom": ["1 Cl on 1 cation at 2.34 Å, -0.57 e", "1 Cl on 2 cations at 2.51 Å, -0.56 e", "1 O on 2 cations at 1.96 Å, -1.18 e", "4 O on 3 cations at 2.06 Å, -1.28 e"]}, "cell_A": [[6.401, 0.0, 0.0], [0.0, 6.715, 0.0], [0.0, 0.0, 29.0]], "fractional_positions": {"Cl": "0.0029 0.5009 0.7585; 0.5027 0.0012 0.7404; 0.0029 0.5002 0.2596; 0.5030 0.0006 0.2415", "O": "0.0028 0.0014 0.7179; 0.2609 0.6930 0.6742; 0.7446 0.6930 0.6742; 0.7445 0.3096 0.6742; 0.2610 0.3096 0.6742; 0.5028 0.0012 0.6328; 0.0027 0.0013 0.6274; 0.0028 0.5011 0.6041; 0.5028 0.5012 0.5998; 0.2545 0.8067 0.5583; 0.7511 0.8067 0.5583; 0.7511 0.1954 0.5583; 0.2545 0.1954 0.5582; 0.5028 0.5010 0.5122; 0.0028 0.5010 0.5118; 0.5028 0.0007 0.4882; 0.0029 0.0007 0.4878; 0.7546 0.3063 0.4417; 0.2511 0.3062 0.4417; 0.2512 0.6950 0.4417; 0.7546 0.6950 0.4417; 0.0028 0.0006 0.4002; 0.5029 0.0006 0.3959; 0.5028 0.5004 0.3726; 0.0028 0.5005 0.3672; 0.2446 0.1921 0.3258; 0.7611 0.1921 0.3258; 0.7611 0.8087 0.3258; 0.2447 0.8087 0.3258; 0.5028 0.5003 0.2821", "Sn": "0.0028 0.5012 0.6778; 0.7626 0.0014 0.6758; 0.2428 0.0013 0.6757; 0.5028 0.5013 0.6678; 0.5028 0.0010 0.5602; 0.0028 0.0010 0.5579; 0.7564 0.5010 0.5569; 0.2493 0.5010 0.5568; 0.7493 0.0006 0.4431; 0.2564 0.0006 0.4431; 0.5029 0.5006 0.4421; 0.0029 0.5006 0.4398; 0.0029 0.0004 0.3322; 0.7429 0.5004 0.3243; 0.2627 0.5004 0.3243; 0.5029 0.0004 0.3222"}}, "run_times": ["a crystal's r²SCAN+rVV10 relaxation in VASP, with steps from PET-MAD (6 atoms): 398 s on 16 vCPUs (AMD EPYC).", "a search of the faces with the learned potential PET-MAD, 5 runs (24 to 50 atoms): 110 to 418 s each on 16 vCPUs (AMD EPYC, Intel Xeon).", "a film's r²SCAN+rVV10 relaxation in VASP, with steps from PET-MAD, 4 runs (24 to 50 atoms): 646 to 1,322 s each on 16 vCPUs (AMD EPYC).", "relaxations with the learned potential PET-MAD (50 atoms): 38 s on 8 vCPUs (Intel Xeon).", "a film's single points in VASP, in r²SCAN+rVV10, r²SCAN, PBEsol and the LDA, with Bader's charges by critic2, 2 runs (24 to 50 atoms): 675 to 1,964 s each on 16 vCPUs (AMD EPYC).", "a film's one-shot HSE06 single point in VASP, after one in r²SCAN+rVV10 (50 atoms): 2,052 s on 32 vCPUs (AMD EPYC).", "a crystal's single points in VASP, in r²SCAN+rVV10, r²SCAN, PBEsol and the LDA, with Bader's charges by critic2, 2 runs (6 to 12 atoms): 240 to 449 s each on 8 vCPUs (AMD EPYC).", "a crystal's one-shot HSE06 single point in VASP, after one in r²SCAN+rVV10, 3 runs (6 to 12 atoms): 343 to 900 s each on 16 vCPUs (AMD EPYC, Intel Xeon).", "a crystal's single points in VASP, in r²SCAN+rVV10, r²SCAN, PBEsol and the LDA, with Bader's charges by critic2 (6 atoms): 265 s on 16 vCPUs (Intel Xeon).", "a film's one-shot HSE06 single point in VASP, after one in r²SCAN+rVV10 (24 atoms): 1,050 s on 16 vCPUs (Intel Xeon).", "a molecule's r²SCAN+rVV10 relaxation in VASP, and its single points in the other functionals, 2 runs (2 to 3 atoms): 239 to 457 s each on 16 vCPUs (AMD EPYC)."]}